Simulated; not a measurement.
{"formula": "Ti6In2C", "space_group": "Fm-3m", "property": "Bader charges", "method": {"name": "r²SCAN, with Bader's analysis of the density", "program": "our DFT code", "known_error": "In our tests on over 100 crystals, our DFT code's and VASP's mean charges of an element differed by 0.01 e in the median, and by about 0.3 e at most, in perchlorates, where our DFT code's match a calculation with all the electrons."}, "notes": ["A Bader charge is not an oxidation state: in a salt it's usually smaller, and in an alloy it also counts how the atoms share the space.", "Our own script averages the atoms' charges, and gives any maximum of the density on a bond between two like atoms of a non-metal or metalloid to those atoms.", "Electrons between the atoms, as in an electride, count as an atom's unless the density has a maximum there.", "The remaining notes are on the crystal's structure and ground state.", "r²SCAN can give a metal moments that are too large, or that the real one lacks, and can choose the wrong order."], "values": {"mean_charges_e": {"Ti": 0.92, "In": -1.61, "C": -2.29}, "mean_basin_volumes_Å3": {"Ti": 13.3, "In": 27.9, "C": 14.2}}, "structure": {"cell": {"a": 8.427}, "sites": [["Ti", "24e", 0.2524, 0, 0], ["In", "8c", 0.25, 0.25, 0.25], ["C", "4a", 0, 0, 0]], "relaxed_in": "r²SCAN", "starting_structure": "a calculated one from the Alexandria database"}, "ground_state": {"method": "r²SCAN", "program": "our DFT code", "energy_above_hull_meV_per_atom": 30, "magnetic_order": "ferromagnetic"}, "run_times": {"this_property": ["Our DFT code, r²SCAN single point with Bader charges (9 atoms, 864 k-points, spin-polarised): 46 s on 4 vCPUs (AMD EPYC)."]}}